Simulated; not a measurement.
{"formula": "KAgO", "space_group": "I4/mmm", "property": "electric field gradients and quadrupole couplings", "method": {"name": "r²SCAN", "program": "dft", "known_error": "In our tests on 74 crystals, 83 quadrupole couplings of various elements lay typically 10% from the measured ones, and within 25% four times in five, though small ones can be far off."}, "notes": ["The gradients are for atoms at rest. Vzz is the tensor's principal value of largest size. A coupling is the size of eQVzz/h, for the isotope's tabulated quadrupole moment Q (Stone, IAEA, INDC(NDS)-0833, 2021).", "The remaining notes are on the crystal's structure and ground state.", "r²SCAN puts Cu's and Ag's filled d levels too high, so such a compound's gap is typically 0.8 to 1.5 eV too narrow, and can close."], "caution": "Some of these results are doubtful; see the notes after them.", "values": {"sites": {"K": {"Vzz_1e21_V_per_m2": -2.82, "asymmetry": 0.89, "Vzz_axis": "along c (towards a neighbouring O)", "isotope": "39K", "quadrupole_coupling_size_MHz": 4.11, "highest_NQR_line_MHz": 2.31}, "Ag": {"Vzz_1e21_V_per_m2": -22.3, "asymmetry": 0.14}, "O": {"Vzz_1e21_V_per_m2": -8.53, "asymmetry": 0.03, "isotope": "17O", "quadrupole_coupling_size_MHz": 5.28, "highest_NQR_line_MHz": 1.58}}}, "structure": {"cell": {"a": 9.837, "c": 5.447}, "sites": [["K", "8i", 0.3213, 0, 0], ["Ag", "8h", 0.3513, 0.3513, 0], ["O", "8j", 0.2049, 0.5, 0]], "relaxed_in": "r²SCAN", "starting_structure": "a measured one from the Crystallography Open Database"}, "ground_state": {"method": "r²SCAN", "program": "dft", "energy_above_hull_meV_per_atom": 0, "magnetic_order": "none"}, "notes_on_the_results": {"notes": ["Where the asymmetry is near 1, Vzz's sign and axis say little."]}, "run_times": {"this_property": ["r²SCAN single point with electric field gradients (12 atoms, 160 k-points): 14 s on 4 vCPUs (AMD EPYC)."]}}